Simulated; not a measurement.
{"formula": "BiMg2O2(PO4)", "space_group": "Pnma", "property": "point defect", "of": {"defect": "O vacancy", "site": ["O", "8d", 0.0045, 0.5019, 0.8281]}, "method": {"name": "r²SCAN supercell at one k-point, searched from several starting structures in PBEsol, corrected for its size, and set against HSE06's band edges", "program": "VASP 6.6.1, with our DFT code for the band edges and the permittivity, and pydefect 0.10.1 for the correction", "known_error": "Seven anion vacancies' levels were 0.6 eV from measured ones on average; formation energies were 0.5 eV off for Schottky and Frenkel pairs, nearly all in halides, and a like calculation of neutral oxygen vacancies was 0.8 eV off."}, "notes": ["In such a compound of Bi, HSE06's gap may be too wide as well as too narrow, and the levels' depths err with it. The edges' error also passes into the formation energies of charged states, and of those with a shallow or localised carrier.", "The remaining notes are on the crystal's structure and ground state.", "With spin–orbit coupling a gap in r²SCAN is usually too narrow, so it needn't be nearer the real one than the gap without."], "caution": "Some of these results are doubtful; see the notes after them.", "structure": {"cell": {"a": 11.901, "b": 5.286, "c": 7.808}, "sites": [["Bi", "4c", 0.0971, 0.25, 0.0088], ["Mg", "4c", 0.4011, 0.25, 0.1906], ["Mg", "4c", 0.4058, 0.25, 0.7984], ["P", "4c", 0.1983, 0.25, 0.4823], ["O", "4c", 0.2551, 0.25, 0.3068], ["O", "4c", 0.284, 0.25, 0.6274], ["O", "8d", 0.0045, 0.5019, 0.8281], ["O", "8d", 0.1245, 0.0077, 0.4946]], "relaxed_in": "r²SCAN", "starting_structure": "a calculated one from the Materials Project"}, "values": {"host_band_gap_eV": 5.08, "stable_charges": [2, 0], "further_charges_may_be_stable": true, "transition_levels": [{"charges": "+2/0", "above_valence_band_eV": 2.76, "below_conduction_band_eV": 2.32}], "formation_energy_with_fermi_level_at_valence_band_top_eV": {"+2": -3.39, "+1": -0.5, "0": 2.14}, "formation_energy_with_fermi_level_in_mid_gap_eV": 1.69, "growth_for_these_energies": {"favours_the_defect": "most", "chemical_potentials_from_elements_at_0_K_eV": {"O": -2.29}, "in_equilibrium_with": ["elemental Bi", "solid MgO from the Materials Project", "solid Mg₃(PO₄)₂ from the Materials Project"]}, "opposite_growth": {"chemical_potentials_from_elements_at_0_K_eV": {"O": -1.1}, "in_equilibrium_with": ["O₂ gas at 1000 K and 1 bar"], "adds_to_formation_energy_eV": 1.18}, "capture_of_a_carrier": {"charge_before": 0, "captures": "hole", "zero_phonon_line_eV": 2.64, "relaxation_energy_eV": 1.15, "mean_phonon_energy_meV": 43, "huang_rhys_factor": null, "classical_barrier_to_nonradiative_capture_eV": 0.48, "emission_peak_if_radiative_eV": 1.49, "emission_width_at_300_K_eV": 0.64}}, "ground_state": {"method": "r²SCAN", "program": "our DFT code", "energy_above_hull_meV_per_atom": 0, "magnetic_order": "none"}, "notes_on_the_results": {"notes": ["Charges from +2 to 0 were calculated, in a supercell of 80 atoms whose images lie 9.4 Å apart. There, at one mean-value k-point, away from Γ, VASP relaxed eight defect structures with PBEsol, and then, with r²SCAN, the best at each charge that the defect held. A relaxation stops, often at its first step in the second functional, once it is predicted to gain under 4 meV more in the first or 8 meV in the second, and that gain is counted. One that runs out of steps may have up to 50 meV left. The size correction (after Kumagai and Oba) uses a static permittivity of 7.6 to 16.2 by axis. Of three sites it is on the one that is lowest at a charge of +2, by 2.41 and 2.50 eV in PBEsol. Its other charges were started only there, and on another site its levels may differ. Of the four sites that O has, only three were calculated.", "Aligned by the mean electrostatic potential, HSE06's valence-band top lies 0.57 eV below r²SCAN's, and its conduction-band bottom 0.22 eV above r²SCAN's, whose gap is 4.29 eV with the supercell's settings. These values leave out spin–orbit coupling, which narrows the ground state's gap by 0.45 eV. Unless it is said below, a deep level stays put while those edges move, so its depth changes by that edge's shift.", "The level (+2/0) takes more than one electron at once (negative U), and there the charge +1 lies 0.12 eV higher.", "At a charge of +2, its 2 nearest Mg (at first 2.03 Å away) move by 0.2 to 0.4 Å outwards, and its 2 nearest Bi (at first 2.19 to 2.23 Å away) move about 0.3 Å outwards. At a charge of 0, its 2 nearest Mg (at first 2.03 Å away) move about 0.35 Å outwards, and its 2 nearest Bi (at first 2.19 to 2.23 Å away) move about 0.2 Å inwards.", "At a charge of 0 the defect can capture a hole from the valence-band top, which frees 2.64 eV. The atoms then move, by 6.9 amu^½ Å in mass-weighted distance, and give 1.15 eV to phonons, so the emission peaks at 1.49 eV. Of that relaxation, 0.41 eV is the correction for the cell's size, mostly for the ions' polarisation beyond it. The motion and its forces are only those within the cell. By the forces that set off that motion, the phonons' mean energy is 43 meV, and so the Huang–Rhys factor is 27. That makes the band 0.53 eV wide at half its height in the cold, and 0.64 eV at 300 K. The two states' parabolas cross 0.48 eV up, which is the classical barrier to capture without light. Any error in HSE06's gap passes into these energies. This capture is at the level (+1/0), 2.64 eV above the valence-band top and 2.44 eV below the conduction-band bottom. That isn't among the levels above, since the state at a charge of +1 misses being stable by 0.12 eV where it comes nearest. In that state, with one unpaired electron and 51% of the atoms' spin on one Bi, its 2 nearest Mg (at first 2.03 Å away) move about 0.3 Å outwards, and its 2 nearest Bi (at first 2.19 to 2.23 Å away) move by up to 0.2 Å outwards and 0.1 Å inwards. Stiff modes rule the phonons' mean energy, and far softer ones the atoms' motion, so that Huang–Rhys factor can't be trusted. The hole is taken from its band's edge, though by this method it first traps itself in this crystal, by 0.78 eV, which would lower the zero-phonon line by as much. In our tests in GaN, this method's emission peaks were 0.15 to 0.9 eV too low.", "No run was made at a negative charge, since the search stops where PBEsol shows no level of the defect's own for more electrons, so such a state isn't ruled out.", "O₂ is taken as no richer than at 1000 K and 1 bar, and all else is at 0 K. With the Fermi level less than 1.69 eV above the valence-band top its energy is below zero, so it would form until it had pushed the Fermi level back.", "The remaining notes are on the crystal's structure and ground state.", "The ground state's band edges weren't searched for again with spin–orbit coupling, so its gap with that may be too wide.", "Without spin–orbit coupling, a wide gap in r²SCAN of an oxide of Bi is typically within about 10% of the measured edge of absorption."]}, "run_times": {"this_property": ["Our DFT code, r²SCAN single point (40 atoms, 24 k-points): 18 s on 4 vCPUs (AMD EPYC).", "Our DFT code, HSE06 single point with band energies (40 atoms, 18 k-points, bands at 3 k-points): 3.0 min on 16 vCPUs (AMD EPYC).", "Our DFT code, r²SCAN single point with band energies (40 atoms, 54 k-points, bands at 4 k-points): 22 s on 16 vCPUs (Intel Xeon).", "Our DFT code, r²SCAN DFPT Γ-point phonons, permittivity and Born charges with their ground state (40 atoms, 24 k-points, further k-points of its own for the field's response): 3.3 min on 16 vCPUs (AMD EPYC).", "pydefect, finite-size charge corrections, 10 runs: 1 to 3 s each on 4 vCPUs, summing to 18 s.", "Its runs, timed or not, include those on the perfect crystal, and any on an element, but not those behind its hull of competing phases."]}}